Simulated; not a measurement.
{"formula": "MoPt6In", "space_group": "P4/mmm", "property": "optical response and colour of a metal", "method": {"name": "r²SCAN", "program": "dft", "known_error": "In our tests on 21 metals, its reflectance near 633 nm missed the measured one by 4 percentage points in the median, but by 19 to 28 in copper, TiN and AuAl₂, and in an earlier test by 38 in VN."}, "notes": ["The spectrum is that of independent particles, without local fields or spin–orbit coupling. The free electrons' damping isn't calculated, but taken as 0.1 eV. The transitions between bands are smeared by 0.1 eV, and their lifetimes, which would smooth peaks and dips, are left out.", "A reflectance is a flat surface's at normal incidence, and the colour is that of its mirror reflection in daylight. They and ε are means over polarisations. The film is free-standing and has that mean ε, and the sunlight is AM1.5G. The sphere is far smaller than the wavelength, and a value for a range is a mean over photon energy.", "These are the figures of the magnetic order that is given, and can change much with that order. The plasma energy and colour can be far off if the moments are false.", "The lowest plasmon is taken as the first energy at which ε₁ rises through zero with an ε₂ under 2, or under 5 if that zero is sharp.", "The remaining notes are on the crystal's structure and ground state.", "r²SCAN can give a metal moments that are too large, or that the real one lacks, and can choose the wrong order."], "caution": "The crystal's structure or ground state is in some doubt; see the notes after the results.", "structure": {"cell": {"a": 3.971, "c": 7.992}, "sites": [["Mo", "1a", 0, 0, 0], ["Pt", "1c", 0.5, 0.5, 0], ["Pt", "1d", 0.5, 0.5, 0.5], ["Pt", "4i", 0, 0.5, 0.2383], ["In", "1b", 0, 0, 0.5]], "relaxed_in": "r²SCAN", "starting_structure": "a calculated one from the Alexandria database"}, "values": {"unscreened_plasma_energy_of_free_electrons_eV": 3.16, "least_unscreened_plasma_energy_over_polarisations_eV": 2.47, "polarisation_of_plasmon_and_onset": "across c", "lowest_plasmon_eV": null, "interband_onset_eV": null, "reflectance_percent": {"450 nm": 64, "550 nm": 64, "633 nm": 63, "650 nm": 62}, "permittivity_at_633_nm": {"ε1": 6.5, "ε2": 41}, "interband_ε2": {"0.5 eV": 57, "0.75 eV": 45, "1 eV": 39, "1.25 eV": 42, "1.5 eV": 41, "2 eV": 41, "3 eV": 20, "5 eV": 6.4}, "colour_CIELAB": {"L*": 84, "a*": -2, "b*": 0, "C*": 2}, "sunlight_absorbed_by_an_opaque_piece_percent": 37, "daylight_through_a_10_nm_film_percent": 10, "width_of_hyperbolic_range_eV": 0.0, "absorption_of_a_small_sphere_in_water_um2_per_um3": {"400 to 700 nm": 8.7, "700 to 1350 nm": 2.8}, "mean_interband_ε2_from_800_to_2500_nm": 44}, "ground_state": {"method": "r²SCAN", "program": "dft", "energy_above_hull_meV_per_atom": 20, "magnetic_order": "ferromagnetic", "kind_of_order_is_decided_in_this_method": false}, "notes_on_the_results": {"notes": ["The free electrons' plasma energy is 3.16 eV (3.5 across c and 2.5 along c). The plasmon is given for light polarised across c, where the crystal conducts best. That polarisation's ε₁ first rises through zero at 0.54 eV, but with an ε₂ of 62 that is too damped to count as a plasmon. That polarisation has no plasmon up to 24 eV.", "For light polarised across c, the ε₂ of the transitions between bands is already over 1 at 0.3 eV, the lowest energy that is looked at, so no onset is given.", "The absorption of a small sphere of it in water has no strong, clear peak between 0.5 and 5 eV, but rises to 82 μm² per μm³ by 5 eV. The sphere's plasmon needs ε₁ near −3.5 and a small ε₂.", "From 6.96 eV to 7.17 eV, ε₁ is negative for one polarisation and positive for another, and that is the widest of several such stretches. But to count as hyperbolic it has to be larger in size than ε₂ in both, and no such range is 0.05 eV wide. Within that stretch it comes nearest at 7.11 eV, where ε is 0.14 + 5.7i across c and −0.14 + 5.4i along c.", "The remaining notes are on the crystal's structure and ground state.", "The magnetic order is undecided, since the lowest states are too close to rank with confidence."]}, "run_times": {"this_property": ["r²SCAN single point with independent-particle optics (8 atoms, 1,024 k-points, 144 bands, k·p interpolation between the k-points, spin-polarised): 92 s on 16 vCPUs (AMD EPYC)."]}}